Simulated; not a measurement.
{"step": "Si• + H₂ → Si–H + H", "site": "a dangling bond on Si, backed by two O and one Si", "place": "0.9 Å into the amorphous SiO₂ from interface 1, Si(001) under SiO₂", "stack": "SiO₂ on Si(001) (model 2)", "series": ["a molecule that passivates one dangling bond and frees an H atom (at H134, a dangling bond on Si, backed by two O and one Si) in a stack of SiO₂ on Si(001) (model 2), by the molecule", "the step X• + H₂ → X–H + H (X is the site's own atom), at the dangling bonds in a stack of SiO₂ on Si(001) (model 2)"], "model": "The clean cell has 257 atoms and is 12.2 × 12.2 Å in the plane. It repeats 18 Å of Si and 12 Å of amorphous SiO₂, with no vacuum. In the plane the Si has r²SCAN's lattice constant (a = 5.444 Å). The film is one small, fully bonded network of about 2.2 g/cm³, which stands in for the glass. The channel's atoms with one, two and three bonds to O number 5, 4 and 3 at interface 1, and 3, 4 and 5 at interface 2. The cell is one of 48 networks that were annealed by switching bonds under a model of springs, with six H atoms on chosen sorts of site. The learned potential PET-MAD relaxed the lowest, and r²SCAN chose among eight for a low energy, a clean gap, a small field in the channel and a usual density. The cell was aged until 47 anneals and pushes with PET-MAD proposed nothing that r²SCAN put 0.01 eV lower. r²SCAN then relaxed its atoms and its period. A real interface has many local structures, and this is only one.", "method": "Plane-wave PAW DFT in our DFT code, with waves that fade out about a cutoff of 510 eV and end at 561, the one k-point (¼, ¼, ¼) and 0.01 eV of Gaussian smearing. A model of springs sketched routes for this step, with its possible partners and the sides from which they meet. PET-MAD and another learned potential followed those, and proposed 4 routes. The meta-GGA r²SCAN took a single point at each one's top, and relaxed the ends of each, with all atoms free in a fixed lattice. It ran a climbing-image nudged elastic band of five inner images on 1 of them. The screened hybrid HSE06 then relaxed that route's ends and band again. The values in the double range-separated hybrid HISS and the long-range corrected hybrid LC-ωPBE are single points on HSE06's structures. The values in r²SCAN+rVV10 and the GGA RPBE are single points on r²SCAN's structures. The periodic images of each stage's fitted dipole are removed by this study's own model of layered dielectrics. Every functional's start, top and end were solved with a search for lower electronic states. This is one step at one site of one model, and another mechanism can be lower. The energies have no vibrations, tunnelling or temperature.", "known_errors": "Against 10 measured activation energies of H₂'s reaction with dangling bonds and of the H's loss, with zero-point terms, HSE06 was 0.35 eV off on average (16% of their size). That missed our marks, but beat predicting no change between like cases. The others' mean misses were: HISS 0.36 eV (17%), r²SCAN 0.39 eV (18%). At the Si and Ge of a channel, its barriers counted from H₂ in the gas were on average 0.33 eV too low (21%), and its energies to free an H atom 0.48 eV too high (18%). Some of the measured barriers count from H₂ dissolved in the oxide, which could move that first error by 0.1 eV (6%) either way. Those are all in Si, SiGe, SiC or SiO₂, and no other material's, passivant's or step's energy was checked. In 162 cases drawn at random, a wider search from another seed found a top over 0.1 eV lower in r²SCAN for 11, by up to 1.05 eV (65% of its barrier). In 124 cases, VASP's r²SCAN barrier on the same structures differed by 0.01 eV on average (0.9%). A site alone was relaxed once from the clean stack's structure, with no search for lower forms. ", "notes": ["In HSE06 the program warned that an end may lie above its minimum, which would make the barrier from it too low.", "In r²SCAN the end lies under 0.03 eV below the top, and so is hardly a minimum."], "conventions": "The reaction energy is the end's less the start's. Each is this route's own local minimum, with the reactants or the products side by side, and their lowest form can lie well under it. Atoms keep their numbers in the clean stack, but for added ones and the site's own H, which follow those, and z runs across the layers. Each near atom is given in one periodic image, so a bond may cross the cell's edge. An IAO charge is an atom's charge in our DFT code's intrinsic atomic orbitals.", "bonds_in_HSE06": {"broken": ["H258–H259"], "formed": ["Si133–H258"]}, "barrier_eV": {"HSE06": 0.87, "HISS": 0.81, "LC-ωPBE": 0.8, "r²SCAN": 0.88, "r²SCAN+rVV10": 0.87, "RPBE": 1.04}, "reverse_barrier_eV": {"HSE06": 0.06, "HISS": 0.09, "LC-ωPBE": 0.11, "r²SCAN": 0.0, "r²SCAN+rVV10": 0.0, "RPBE": 0.02}, "reaction_energy_eV": {"HSE06": 0.81, "HISS": 0.73, "LC-ωPBE": 0.68, "r²SCAN": 0.88, "r²SCAN+rVV10": 0.87, "RPBE": 1.02}, "eV over the neutral dangling bond alone and H₂ in the gas": {"start": {"HSE06": 0.0, "HISS": -0.01, "LC-ωPBE": 0.02, "r²SCAN": -0.03, "r²SCAN+rVV10": -0.12, "RPBE": 0.09}, "top": {"HSE06": 0.87, "HISS": 0.81, "LC-ωPBE": 0.82, "r²SCAN": 0.85, "r²SCAN+rVV10": 0.75, "RPBE": 1.13}, "end": {"HSE06": 0.82, "HISS": 0.72, "LC-ωPBE": 0.7, "r²SCAN": 0.84, "r²SCAN+rVV10": 0.75, "RPBE": 1.11}}, "eV over the neutral passivated site alone and a free H atom": {"start": {"HSE06": -0.8, "HISS": -0.72, "LC-ωPBE": -0.67, "r²SCAN": -0.95, "r²SCAN+rVV10": -1.01, "RPBE": -0.94}, "top": {"HSE06": 0.07, "HISS": 0.09, "LC-ωPBE": 0.13, "r²SCAN": -0.07, "r²SCAN+rVV10": -0.14, "RPBE": 0.1}, "end": {"HSE06": 0.02, "HISS": 0.01, "LC-ωPBE": 0.02, "r²SCAN": -0.07, "r²SCAN+rVV10": -0.15, "RPBE": 0.08}}, "reaction_energy_between_the_separated_parts_eV": {"HSE06": 0.8, "HISS": 0.71, "LC-ωPBE": 0.68, "r²SCAN": 0.92, "r²SCAN+rVV10": 0.89, "RPBE": 1.04}, "agreement_of_the_functionals": {"spread_of_the_barrier": "0.24 eV, or 28% of HSE06's barrier", "all_give_the_reaction_energy_one_sign": true}, "paths": {"HSE06": {"distance_along_it_angstrom": [0.0, 0.93, 2.1, 2.85, 3.84, 4.71, 6.55], "uncorrected_energy_eV": [0.0, 0.01, 0.02, 0.02, 0.1, 0.87, 0.81], "lengths_angstrom": {"Si133–H258": [3.6, 3.47, 2.93, 2.75, 2.36, 1.51, 1.48], "H258–H259": [0.74, 0.74, 0.74, 0.75, 0.76, 1.53, 2.86]}}, "r²SCAN": {"distance_along_it_angstrom": [0.0, 0.92, 1.99, 3.04, 4.12, 5.11, 5.8], "uncorrected_energy_eV": [0.0, 0.02, 0.02, 0.04, 0.69, 0.88, 0.88], "lengths_angstrom": {"Si133–H258": [3.74, 3.22, 2.93, 2.58, 1.66, 1.48, 1.48], "H258–H259": [0.74, 0.74, 0.74, 0.75, 1.08, 2.24, 2.79]}}}, "hydrogen's_vibrations_in_r²SCAN": {"moving_atoms_with_all_others_held": ["H258", "H259"], "harmonic_modes_per_cm": {"start": [82, 156, 174, 216, 239, 4402], "top": ["82i", 111, 211, 786, 838, 2154], "end": [64, 138, 168, 802, 839, 2177], "H₂ in the gas": [4437]}, "zero_point_energy_to_add_eV": {"barrier": {"H": -0.073, "D": -0.051}, "top_over_H₂_in_the_gas": {"H": -0.02, "D": -0.01}, "reverse_barrier": {"H": -0.005, "D": -0.004}, "reaction_energy": {"H": -0.067, "D": -0.047}}}, "rates": {"about": "Estimates as (kT/h) exp(−barrier/kT), with any zero-point term above, and with no entropy or tunnelling. They are for atoms that already lie as at that end, so the supply of a reactant isn't in them. A barrier under 0.15 eV has none, nor has a path with no top between its ends, or an end that is held or that lies over a dip. The isotope ratio is from the harmonic partition functions of the modes above. An error of 0.1 eV is a factor of 18 at 125 °C, and of 6 at 400 °C.", "forward at 125 °C": {"log10_per_second": {"HSE06": 2.8, "HISS": 3.6, "LC-ωPBE": 3.7, "r²SCAN": 2.7, "r²SCAN+rVV10": 2.8, "RPBE": 0.7}, "spread_in_decades": 3.0, "rate_over_that_with_D_for_every_moving_H": 3.4}, "forward at 400 °C": {"log10_per_second": {"HSE06": 7.2, "HISS": 7.6, "LC-ωPBE": 7.7, "r²SCAN": 7.1, "r²SCAN+rVV10": 7.2, "RPBE": 5.9}, "spread_in_decades": 1.8, "rate_over_that_with_D_for_every_moving_H": 2.5}}, "electrons_in_HSE06": {"gap of Si, eV": 1.13, "start": {"iao_charges": {"H258": -0.01, "H259": 0.01, "Si133": 1.01}, "hirshfeld_spins": {"Si133": 0.51, "Si126": 0.14}, "localised orbitals over the valence edge of Si": [{"eV": -0.07, "spin": "up", "filling": 1.0, "largest_shares": {"Si133": 0.41, "Si126": 0.15, "O234": 0.07}}]}, "top": {"iao_charges": {"H258": -0.16, "H259": -0.02, "Si133": 1.18}, "hirshfeld_spins": {"H259": 0.71}}, "end": {"iao_charges": {"H258": -0.16, "H259": 0.01, "Si133": 1.17}, "hirshfeld_spins": {"H259": 0.88}}}, "ends_in_HSE06": {"start": [{"atom": "H258", "bonds_angstrom": {"H259": 0.744}}, {"atom": "H259", "bonds_angstrom": {"H258": 0.744}}, {"atom": "Si133", "bonds_angstrom": {"O234": 1.637, "O215": 1.646, "Si126": 2.471}, "bond_angles_degrees": [107.4, 117.5, 118.5]}], "end": [{"atom": "H258", "bonds_angstrom": {"Si133": 1.48}}, {"atom": "H259", "bonds_angstrom": {}}, {"atom": "Si133", "bonds_angstrom": {"H258": 1.48, "O234": 1.637, "O215": 1.645, "Si126": 2.45}, "bond_angles_degrees": [102.6, 105.2, 106.7, 109.2, 115.1, 116.8]}]}, "near_atoms_in_HSE06_angstrom": {"start": {"H259": [0.83, -1.13, 0.8], "H258": [1.51, -1.02, 0.51], "Si133": [-0.02, -0.93, -2.75], "O244": [-0.2, 2.28, -1.86], "O203": [-0.96, -0.5, 2.88], "O250": [0.93, 1.26, 2.71], "Si158": [-0.55, 1.01, 3.27], "O215": [1.53, -1.46, -2.58], "O246": [-0.98, -3.42, -0.16], "Si140": [0.86, 3.22, -1.09], "O234": [-1.01, -2.22, -2.54], "Si9": [-1.9, -3.02, -1.43], "O225": [3.72, -0.68, -1.11], "O243": [-3.21, -2.13, -1.09], "Si153": [2.98, -0.73, -2.54], "Si146": [-1.25, 2.22, -3.09], "O211": [2.73, 0.78, -3.01], "O240": [3.43, 1.37, 1.71], "O220": [-2.73, 1.98, -2.47], "O216": [0.96, -4.19, 1.48], "Si126": [-0.54, 0.61, -4.61], "Si170": [4.93, -1.45, -0.37], "O222": [5.03, -0.72, 1.08], "O256": [0.59, -2.73, -5.69]}, "top, those over 0.1 Å from the start": {"H259": [0.0, 0.0, 0.0], "H258": [-0.18, -0.16, -1.52], "O215": [1.57, -1.52, -2.69]}, "end, those over 0.1 Å from the start": {"H259": [1.26, -1.12, 0.71], "H258": [-0.21, -0.15, -1.55], "O215": [1.56, -1.51, -2.69]}}, "run_times": ["r²SCAN relaxation in our DFT code (257 atoms): 65 s on 16 vCPUs (AMD EPYC).", "r²SCAN single point with a search for lower states in our DFT code, 5 runs (256 to 258 atoms): 113 to 309 s each on 16 vCPUs (AMD EPYC).", "sketches of the reaction's routes from a model of springs: 2 s on 2 vCPUs (AMD EPYC).", "searches for saddles and their ends with a learned potential, and not DFT (258 atoms): 49 s on one shared H100.", "r²SCAN single point in our DFT code, 4 runs (258 atoms): 54 to 80 s each on 16 vCPUs (AMD EPYC).", "r²SCAN relaxation of a reaction's end in our DFT code, 11 runs (256 to 258 atoms): 157 to 578 s each on 16 vCPUs (AMD EPYC).", "search of the reaction's routes with the learned potential PET-MAD (258 atoms): 856 s on 16 vCPUs (AMD EPYC).", "r²SCAN elastic band in our DFT code (258 atoms): 1,157 s on 32 vCPUs (AMD EPYC).", "HSE06 relaxation in our DFT code (257 atoms): 22 s on one H200.", "HSE06 single point with a search for lower states in our DFT code, 3 runs (257 to 258 atoms): 34 to 46 s each on one H200.", "HSE06 relaxation of a reaction's end in our DFT code, 2 runs (258 atoms): 18 to 29 s each on one H200.", "HSE06 elastic band in our DFT code (258 atoms): 231 s on one H100.", "HSE06 single point with a search for lower states in our DFT code, 2 runs (256 to 258 atoms): 42 to 44 s each on one H100.", "HSE06 relaxation of a reaction's end in our DFT code (256 atoms): 26 s on one H100.", "HISS single point with a search for lower states in our DFT code, 3 runs (257 to 258 atoms): 46 to 56 s each on one H200.", "HISS single point with a search for lower states in our DFT code, 2 runs (256 to 258 atoms): 62 to 65 s each on one H100.", "RPBE single point with a search for lower states in our DFT code, 5 runs (256 to 258 atoms): 91 to 135 s each on 16 vCPUs (AMD EPYC).", "r²SCAN+rVV10 single point with a search for lower states in our DFT code, 5 runs (256 to 258 atoms): 157 to 458 s each on 16 vCPUs (AMD EPYC).", "LC-ωPBE single point with a search for lower states in our DFT code, 4 runs (257 to 258 atoms): 81 to 121 s each on one H200.", "LC-ωPBE single point with a search for lower states in our DFT code (256 atoms): 131 s on one H100.", "r²SCAN displacements of hydrogen in our DFT code, 3 runs (258 atoms): 393 to 666 s each on 16 vCPUs (AMD EPYC)."]}